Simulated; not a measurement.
{"formula": "MnPd4In", "space_group": "C2/m", "property": "orbital make-up of the electronic states", "method": {"name": "r²SCAN, with Löwdin's projections of the states", "program": "our DFT code", "known_error": "In our tests on 61 crystals, our DFT code and VASP agreed within 0.05 eV on a centre and 1 point on a share nine times in ten, but another choice of orbitals often changes a share by 10 to 60% of itself, and typically moves a centre by 0.1 eV, or by 0.3 for an early metal's d and 0.7 for a metal's p."}, "notes": ["Our DFT code projects the states on free atoms' orbitals, made orthogonal by Löwdin's method, and our own script averages over energy, so counts and shares are approximate.", "A shell's centre is the mean energy of the middle 80% of its filled states, over all its element's atoms, and its marks are the means around their 10% and 90% points. Its count includes its share of the bonds, so a formally empty shell has one too.", "Energies are from the Fermi level, and states are counted down to −12 eV, or −17 for In 5s and In 5p. A shell may have gaps between its marks, so its centre is a mean and needn't be a level. Weight in a distant band can pull a mark far out, and the centre too.", "Densities of states are of both spins, and are converged to about 5%, except beside narrow peaks and in dips. Those at the Fermi level are averaged over about 0.1 eV, so beside a steep edge they take in its tail.", "The rest of the states lies in shells that aren't named, such as most elements' outer s, or in no orbital, as between the atoms. Most metals' empty p shells aren't projected on, so their neighbours' counts and shares take in part of that weight.", "These states are calculated without spin–orbit coupling, which would split In 5p.", "The remaining notes are on the crystal's structure and ground state.", "r²SCAN can give a metal moments that are too large, or that the real one lacks, and can choose the wrong order."], "structure": {"cell": {"a": 9.085, "b": 3.754, "c": 5.826, "beta": 108.78}, "sites": [["Mn", "2a", 0, 0, 0], ["Pd", "4i", 0.3349, 0, 0.1626], ["Pd", "4i", 0.339, 0, 0.6748], ["In", "2c", 0, 0, 0.5]], "relaxed_in": "r²SCAN", "starting_structure": "a calculated one from the Alexandria database"}, "values": {"filled_shells": {"Mn 3d": {"electrons_per_atom": 5.4, "centre_eV": -3.19, "lower_mark_eV": -4.7, "upper_mark_eV": -1.4}, "Pd 4d": {"electrons_per_atom": 9.4, "centre_eV": -2.72, "lower_mark_eV": -4.5, "upper_mark_eV": -1.0}, "In 5s": {"electrons_per_atom": 1.1, "centre_eV": -6.46, "lower_mark_eV": -8.1, "upper_mark_eV": -1.7}, "In 5p": {"electrons_per_atom": 2.1, "centre_eV": -3.61, "lower_mark_eV": -5.7, "upper_mark_eV": -0.7}}, "states_at_the_fermi_level_per_eV_per_atom": 0.35, "mean_states_per_eV_per_atom_in_ranges_from_the_fermi_level": {"−1.5 to 0 eV": 1.09, "−0.3 to 0 eV": 0.39, "0 to 0.3 eV": 0.32, "0 to 1.5 eV": 0.37}, "shares_at_the_fermi_level_percent": {"Pd 4d": 44, "In 5p": 15, "Mn 3d": 10, "In 5s": 6, "the rest": 26}, "states_at_the_fermi_level_per_eV_per_atom_of_its_element": {"Mn 3d": 0.21, "Pd 4d": 0.23, "In 5s": 0.12, "In 5p": 0.31}}, "ground_state": {"method": "r²SCAN", "program": "our DFT code", "energy_above_hull_meV_per_atom": 52, "magnetic_order": "antiferromagnetic"}, "notes_on_the_results": {"notes": ["Within 1.5 eV of the Fermi level the density of states, per eV and atom and averaged over about 0.1 eV, is highest (1.85) at −0.95 eV. Within 1.5 eV of the Fermi level it is lowest (0.30) at +0.30 eV."]}, "run_times": {"this_property": ["Our DFT code, r²SCAN single point with density of states (12 atoms, 280 k-points, 1,728-point k-mesh for the density of states, spin-polarised): 2.1 min on 16 vCPUs (AMD EPYC)."]}}